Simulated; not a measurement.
{"series": "Guests put into the same voids of amorphous Pd₈₀Si₂₀, in which only the guest changes", "guest": "Zr", "host": "amorphous Pd₈₀Si₂₀", "what": "One extra Zr atom, put in turn into each cell's roomiest void and the roomiest that lies 4.5 Å or more from that, and the lowest way that was found out of the place in which it comes to rest. That can be the site of a host atom, which it has pushed away. These are single hops, often uphill or with neighbours moving too, and not a path across the film.", "method": "Plane-wave PAW DFT in our DFT code, in neutral cells at the host's own lattice, with a Gaussian smearing of 0.1 eV and no vibrational terms. r²SCAN relaxed the atoms to about 0.025 eV/Å, and ran climbing-image elastic bands to 0.06, at the one k-point (¼, ¼, ¼) and without the program's default test that a top has only one unstable direction. Its energies are single points with a search for lower electronic states, on a shifted 2×2×2 mesh, with a smooth cutoff centred on 510 eV, and are extrapolated to no smearing. PBEsol and RPBE have the same structures, scaled to the host's volume in that functional, with no relaxation or search of their own, so a very low barrier can come out negative. They start from r²SCAN's state, or for a foreign guest from V to Ni afresh, with a moment on it.", "search": "The learned potential PET-MAD-S 1.6 let the guest fall, up to six times, to any lower state that it found within 2 Å or behind a barrier under 0.3 eV. It then pulled it in up to 16 directions until it rested in a well 2 Å or more away, and relaxed up to six of those paths. r²SCAN ran up to four of the lowest. From r²SCAN's start, another learned potential then made bands to up to 32 points around the guest, and r²SCAN ran up to three of the lowest. Where r²SCAN met a lower start, both searches proposed again from there, for up to six rounds in all. r²SCAN's lowest band from the last start that moves the guest 1.8 Å or more is given, with any that ends in a well preferred.", "definitions": "The solution energy is the cell's with the guest, less the host's and that of an atom of the guest's element. Where the host relaxed to a lower state once the guest was taken out, that state is the reference (host_settled_by_eV). The barrier is the path's top over its start, and the top over the element is the sum of those two. Any settling of the glass along the path counts in its top and end. An element's reference is its crystal, relaxed in each functional: hexagonal close-packed Zr. A rate is (kT/h) exp(−barrier/kT), with that prefactor assumed, for a guest that is already at the start. It ignores the hop back, and so is no rate of diffusion. Neighbours lie within 0.45 Å of the sum of the two covalent radii. Charges and volumes are Bader's, and are null where the program warned of unstable basins at or beside the guest, and for Be, whose charges proved erratic. Moments are Hirshfeld's, and in a host that is otherwise no magnet a small one on the cell alone may be an artefact. atoms_near lists those within 3.6 Å of the guest, by their x, y and z from it in Å. band is at the one k-point, and gives each image's distance of the guest from its start in Å, and its energy in eV. Of the other bands, an unfinished one was usually stopped as too high, so its top is no saddle, and one to no well ends under 0.05 eV below its top. band's_warnings are the program's own codes. estimated_change_at_a_relaxed_volume_eV comes from the pressures and the bulk modulus, and isn't included in any value.", "lab_check": "This missed its check. In 16 scored cases in Pd–Cu–Si and Fe–Ni–B glasses, the main method's mean barrier was on average 58% from the measured activation energy of diffusion (as tabulated by Faupel et al., Rev. Mod. Phys., 2003), and too low in all, where our mark was 25%. So these single hops' barriers and rates shouldn't be taken for those of long-range diffusion. Changes between guests in one glass were off by a mean of 0.84 eV, or 95% of their measured size, and 29 of the 45 over 0.3 eV had the right sign. No solution energy was checked.", "known_errors": "Sites differ, so in nitrides and carbides a case's mean solution energy has a standard error of about 0.24 eV (34% of its typical size), and its mean barrier one of 0.23 eV (18%). In other hosts those are 0.16 eV (26%) and 0.18 eV (16%). A missed path leaves a barrier too high, and a missed site leaves a solution energy too high and usually its barrier too low. A settling of the glass that no run exposed counts as binding, and leaves a solution energy too low. The later rounds of the search lowered the first round's top by over 0.1 eV in 161 of 791 voids. In 5% of hops the motion across the top is chiefly the host's, so the barrier of the guest's own step may differ. In 15 cases, a search twice as hard from another seed moved 90 solution energies by a mean of 0.24 eV (31% of their mean size): 22 down and 14 up by over 0.1 eV, and at worst by 2.0. It moved 88 barriers by a mean of 0.29 eV (22% of their mean size): 22 down and 24 up by over 0.1 eV, and at worst by 2.5. It moved those 15 cases' mean barriers by a mean of 0.16 eV (12% of their mean size). Going from the one k-point to the mesh moved 1309 barriers of voids and vacancies by a mean of 0.05 eV (5% of their mean size), and a 3×3×3 mesh then moved 16 voids' barriers by a mean of 0.02 eV (1% of their mean size). VASP's r²SCAN, on the same structures, differed from 23 barriers by a mean of 0.005 eV (0.5% of their mean size). The test of a top's order left 13 voids' barriers unchanged, 12 of them in metallic glasses. Three more, in trial cells of nitrides, gave no comparison, as the repeat found a lower start. No larger cell was tried.", "the_host": {"cells": "3 periodic cells with no surface, chosen from four or five for a low energy and no strong Bragg peak, though so small a cell can be partly ordered or demixed. Learned potentials quenched them from the melt (NEP89, under 1 GPa, at about 2 and 8 K/ps). The learned PET-MAD-S 1.6 annealed each briefly and kept whichever of 490 or more local disturbances, swaps of unlike atoms among them, lowered it, and r²SCAN relaxed it to about zero stress. Such a glass can still settle further, and a deposited film can be more porous, less pure or crystalline.", "atoms_in_a_cell": {"Pd": 80, "Si": 20}, "in_r²SCAN_without_spin": {"density_g_cm3": 10.2, "one_cell's_rough_bulk_modulus_GPa": 170, "states_at_the_Fermi_level_per_eV_and_atom": 0.42, "mean_Bader_charges_e": {"Pd": -0.27, "Si": 1.08}}}, "over_the_voids": {"solution_energy_eV": {"count": 6, "mean": {"r²SCAN": -1.41, "PBEsol": -1.51, "RPBE": -1.37}, "r²SCAN's_range": [-1.89, -0.86], "r²SCAN's_standard_error": 0.15, "methods'_agreement_beyond_0.05_eV": {"on_each_member's_sign": {"agree": 6, "disagree": 0}, "on_each_pair's_order": {"agree": 12, "disagree": 0, "too_close_to_tell": 3}}}, "barrier_eV": {"count": 6, "mean": {"r²SCAN": 0.85, "PBEsol": 0.95, "RPBE": 0.79}, "r²SCAN's_range": [0.62, 1.03], "r²SCAN's_standard_error": 0.06, "methods'_agreement_beyond_0.05_eV": {"on_each_member's_sign": {"agree": 6, "disagree": 0}, "on_each_pair's_order": {"agree": 7, "disagree": 5, "too_close_to_tell": 3}}}, "top_over_the_element_eV": {"count": 6, "mean": {"r²SCAN": -0.56, "PBEsol": -0.56, "RPBE": -0.58}, "r²SCAN's_range": [-0.92, 0.0], "r²SCAN's_standard_error": 0.13, "methods'_agreement_beyond_0.05_eV": {"on_each_member's_sign": {"agree": 5, "disagree": 0, "too_close_to_tell": 1}, "on_each_pair's_order": {"agree": 13, "disagree": 1, "too_close_to_tell": 1}}}}, "voids": [{"cell": 1, "solution_energy_eV": {"r²SCAN": -1.16, "PBEsol": -1.06, "RPBE": -1.15}, "barrier_eV": {"r²SCAN": 0.7, "PBEsol": 0.62, "RPBE": 0.66}, "top_over_the_element_eV": {"r²SCAN": -0.46, "PBEsol": -0.44, "RPBE": -0.49}, "end_over_start_eV": {"r²SCAN": -0.28, "PBEsol": -0.51, "RPBE": -0.27}, "log10_of_the_hop's_rate_per_s": {"100 °C": {"r²SCAN": 3.4, "PBEsol": 4.5, "RPBE": 4.0, "spread": 1.1}, "400 °C": {"r²SCAN": 7.9, "PBEsol": 8.5, "RPBE": 8.2, "spread": 0.6}}, "in_r²SCAN": {"start's_distance_from_the_void_Å": 3.3, "at_the_start": {"neighbours": {"Pd": {"count": 11, "shortest_Å": 2.6, "mean_Å": 2.86}, "Si": {"count": 1, "shortest_Å": 2.97, "mean_Å": 2.97}}, "charge_e": 1.82, "volume_Å³": 12.6, "moment_μB": 0.0, "atoms_near": "Pd 0.41 -2.56 0.13; Pd -1.78 -1.17 -1.49; Pd 2.25 0.57 -1.25; Pd -0.38 1.63 2.07; Pd 2.13 0.71 1.52; Pd -0.24 1.81 -2.11; Pd -1.92 -1.73 1.26; Pd -2.70 1.04 0.55; Si -1.14 2.74 -0.06; Pd 0.22 -0.90 3.04; Pd 0.56 -0.67 -3.07; Pd 1.33 2.97 0.07; Si 2.07 -2.05 -1.70"}, "host_atoms_displaced_over_1_Å_at_the_start": {"Pd": 4, "Si": 2}, "rise_in_the_cell's_pressure_on_insertion_GPa": 3.32, "estimated_change_at_a_relaxed_volume_eV": {"solution_energy": -0.3, "barrier": 0.03}, "at_the_top": {"neighbours": {"Pd": {"count": 8, "shortest_Å": 2.53, "mean_Å": 2.73}, "Si": {"count": 2, "shortest_Å": 2.73, "mean_Å": 2.93}}, "charge_e": 1.75, "volume_Å³": 12.8, "moment_μB": 0.0, "atoms_near": "Pd -1.89 0.25 1.66; Pd -1.59 2.01 -0.49; Pd -1.97 -1.34 -1.11; Pd 2.07 -0.08 1.62; Si 2.46 -0.50 -1.09; Pd 0.08 1.12 -2.53; Pd 2.02 1.86 -0.58; Pd 0.71 -2.53 -1.07; Pd -1.10 -2.62 1.10; Si 0.37 -1.66 2.62; Pd -0.59 2.65 2.36"}, "moving_most_across_the_top": "the guest", "at_the_end": {"neighbours": {"Pd": {"count": 10, "shortest_Å": 2.66, "mean_Å": 2.75}, "Si": {"count": 2, "shortest_Å": 2.92, "mean_Å": 3.06}}, "charge_e": 1.8, "volume_Å³": 12.2, "moment_μB": 0.0}, "jump_Å": 2.97, "neighbours_left_behind": 8, "other_atoms_that_moved_over_1_Å": ["Pd 1.9", "Pd 1.4", "Si 1.4", "Pd 1.3", "Si 1.3", "Pd 1.2", "Pd 1.2"], "band": [[0.0, 0.0], [0.5, 0.17], [0.4, 0.21], [0.2, 0.1], [0.2, 0.49], [1.0, 0.66], [1.8, 0.79], [2.4, 0.57], [2.6, 0.66], [2.9, 0.15], [3.0, -0.21]], "other_bands'_tops_eV": ["0.80", "0.80", "0.88", "0.99 (unfinished)", "1.64 (unfinished)"], "moved_with_spin": false, "rise_in_the_cell's_pressure_from_start_to_top_GPa": -0.18}}, {"cell": 1, "solution_energy_eV": {"r²SCAN": -1.47, "PBEsol": -1.52, "RPBE": -1.44}, "barrier_eV": {"r²SCAN": 0.94, "PBEsol": 0.97, "RPBE": 0.85}, "top_over_the_element_eV": {"r²SCAN": -0.53, "PBEsol": -0.56, "RPBE": -0.59}, "end_over_start_eV": {"r²SCAN": 0.43, "PBEsol": 0.36, "RPBE": 0.35}, "log10_of_the_hop's_rate_per_s": {"100 °C": {"r²SCAN": 0.2, "PBEsol": -0.1, "RPBE": 1.4, "spread": 1.5}, "400 °C": {"r²SCAN": 6.1, "PBEsol": 5.9, "RPBE": 6.8, "spread": 0.9}}, "in_r²SCAN": {"start's_distance_from_the_void_Å": 0.8, "at_the_start": {"neighbours": {"Pd": {"count": 10, "shortest_Å": 2.6, "mean_Å": 2.79}, "Si": {"count": 3, "shortest_Å": 2.89, "mean_Å": 3.02}}, "charge_e": 1.79, "volume_Å³": 12.2, "moment_μB": 0.0, "atoms_near": "Pd 0.89 -2.43 0.31; Pd -1.46 2.16 0.51; Pd -1.04 0.74 -2.35; Pd 1.63 1.24 1.79; Pd 1.14 -0.94 -2.32; Pd -1.50 -1.89 -1.32; Pd 1.72 2.01 -0.83; Pd -0.80 -1.50 2.26; Si -2.38 0.09 1.64; Si 1.66 -1.08 2.11; Pd 2.88 -0.54 -0.19; Pd -3.17 0.24 -0.55; Si -0.34 2.82 -1.66"}, "host_atoms_displaced_over_1_Å_at_the_start": {"Pd": 1, "Si": 1}, "rise_in_the_cell's_pressure_on_insertion_GPa": 2.6, "estimated_change_at_a_relaxed_volume_eV": {"solution_energy": -0.19, "barrier": -0.06}, "at_the_top": {"neighbours": {"Pd": {"count": 11, "shortest_Å": 2.55, "mean_Å": 2.93}, "Si": {"count": 2, "shortest_Å": 3.28, "mean_Å": 3.3}}, "charge_e": 1.81, "volume_Å³": 13.0, "moment_μB": 0.0, "atoms_near": "Pd 1.86 -1.13 1.33; Pd 0.55 2.50 0.29; Pd -2.02 -1.65 0.25; Pd 0.33 -2.22 -1.38; Pd -2.43 0.73 -1.08; Pd -1.72 0.98 2.02; Pd -0.30 0.87 -2.77; Pd 2.53 1.14 -1.11; Si 2.65 -1.68 -0.97; Si -2.12 2.51 0.36; Pd 0.57 0.63 3.27; Pd -0.11 -3.04 1.71; Pd 2.66 1.46 1.71"}, "moving_most_across_the_top": "the guest", "at_the_end": {"neighbours": {"Pd": {"count": 10, "shortest_Å": 2.64, "mean_Å": 2.82}, "Si": {"count": 2, "shortest_Å": 3.25, "mean_Å": 3.27}}, "charge_e": 1.84, "volume_Å³": 12.9, "moment_μB": 0.0}, "jump_Å": 2.24, "neighbours_left_behind": 6, "other_atoms_that_moved_over_1_Å": ["Pd 1.6", "Pd 1.6", "Pd 1.3", "Pd 1.3", "Pd 1.3", "Pd 1.2", "Pd 1.1", "Pd 1.1", "Pd 1.1", "Si 1.1", "Pd 1.1"], "band": [[0.0, 0.0], [0.0, 0.12], [0.1, 0.19], [0.3, 0.33], [0.7, 0.5], [0.8, 0.55], [1.2, 0.81], [1.7], [2.1, 0.9], [2.2, 0.76], [2.2, 0.67]], "other_bands'_tops_eV": ["1.23 (unfinished)", "1.24 (unfinished)", "1.67 (unfinished)", "1.80 (unfinished)", "1.83 (unfinished)"], "moved_with_spin": false, "rise_in_the_cell's_pressure_from_start_to_top_GPa": 0.39}}, {"cell": 2, "doubts": ["Some of these results are doubtful; see the notes after them."], "solution_energy_eV": {"r²SCAN": -1.54, "PBEsol": -1.64, "RPBE": -1.49}, "barrier_eV": {"r²SCAN": 0.62, "PBEsol": 0.87, "RPBE": 0.57}, "top_over_the_element_eV": {"r²SCAN": -0.92, "PBEsol": -0.76, "RPBE": -0.92}, "end_over_start_eV": {"r²SCAN": 0.01, "PBEsol": 0.3, "RPBE": -0.06}, "log10_of_the_hop's_rate_per_s": {"100 °C": {"r²SCAN": 4.5, "PBEsol": 1.1, "RPBE": 5.2, "spread": 4.1}, "400 °C": {"r²SCAN": 8.5, "PBEsol": 6.6, "RPBE": 8.9, "spread": 2.3}}, "in_r²SCAN": {"start's_distance_from_the_void_Å": 0.5, "at_the_start": {"neighbours": {"Pd": {"count": 11, "shortest_Å": 2.56, "mean_Å": 2.83}, "Si": {"count": 2, "shortest_Å": 2.92, "mean_Å": 2.98}}, "charge_e": 1.81, "volume_Å³": 12.0, "moment_μB": 0.0, "atoms_near": "Pd -0.28 0.69 2.45; Pd -1.03 1.66 -1.81; Pd 0.04 -2.59 -0.78; Pd -2.57 0.56 0.64; Pd 2.44 -0.83 -0.96; Pd -1.86 -0.93 -1.81; Pd 2.24 1.28 1.03; Pd 1.46 -1.84 1.53; Pd -0.33 2.70 0.75; Si 0.67 -1.14 -2.61; Si 1.33 2.56 -0.93; Pd -2.24 -2.14 0.92; Pd 1.44 1.09 -2.78; Si -0.56 -1.71 2.81"}, "host_atoms_displaced_over_1_Å_at_the_start": {"Pd": 3, "Si": 2}, "rise_in_the_cell's_pressure_on_insertion_GPa": 2.41, "estimated_change_at_a_relaxed_volume_eV": {"solution_energy": -0.16, "barrier": -0.12}, "at_the_top": {"neighbours": {"Pd": {"count": 11, "shortest_Å": 2.54, "mean_Å": 2.82}, "Si": {"count": 3, "shortest_Å": 3.02, "mean_Å": 3.14}}, "charge_e": 1.82, "volume_Å³": 12.1, "moment_μB": 0.0, "atoms_near": "Pd 0.40 1.66 1.89; Pd 0.01 1.98 -1.80; Pd 0.21 -2.20 -1.51; Pd 2.25 -0.62 1.31; Pd -1.58 -0.15 -2.21; Pd -2.30 1.54 -0.13; Pd -0.23 -2.39 1.43; Pd -2.33 -1.66 0.01; Pd 2.53 -0.19 -1.44; Si 0.23 -0.53 2.96; Pd -2.00 0.10 2.31; Si 0.83 -0.22 -3.06; Si 1.79 -2.66 0.13; Pd 2.60 2.11 0.21"}, "moving_most_across_the_top": "Pd, 5.9 Å from the guest", "at_the_end": {"neighbours": {"Pd": {"count": 10, "shortest_Å": 2.54, "mean_Å": 2.8}, "Si": {"count": 2, "shortest_Å": 2.96, "mean_Å": 3.02}}, "charge_e": 1.8, "volume_Å³": 12.3, "moment_μB": 0.0}, "jump_Å": 2.45, "neighbours_left_behind": 6, "other_atoms_that_moved_over_1_Å": ["Pd 2.1", "Si 2.0", "Pd 1.5", "Si 1.5", "Pd 1.4", "Pd 1.3", "Pd 1.1", "Pd 1.1", "Pd 1.1"], "band": [[0.0, 0.0], [0.1, 0.1], [0.4, 0.41], [0.9, 0.54], [1.1, 0.57], [1.2, 0.64], [1.2, 0.45], [1.3, 0.43], [1.5, 0.47], [2.0, 0.27], [2.5, 0.14]], "other_bands'_tops_eV": ["1.56", "1.57 (to no well)", "1.59 (unfinished)", "1.72 (unfinished)", "1.75 (unfinished)", "1.75 (unfinished)"], "moved_with_spin": false, "rise_in_the_cell's_pressure_from_start_to_top_GPa": 0.77}, "notes_on_the_results": {"doubts": ["The motion across the top is chiefly that of other atoms, so the barrier of the hopping atom's own step may differ."]}}, {"cell": 2, "took_the_site_of_a_host_atom": "Pd", "solution_energy_eV": {"r²SCAN": -0.86, "PBEsol": -1.1, "RPBE": -0.86}, "barrier_eV": {"r²SCAN": 0.86, "PBEsol": 1.09, "RPBE": 0.86}, "top_over_the_element_eV": {"r²SCAN": 0.0, "PBEsol": -0.02, "RPBE": 0.0}, "end_over_start_eV": {"r²SCAN": 0.12, "PBEsol": 0.59, "RPBE": 0.06}, "log10_of_the_hop's_rate_per_s": {"100 °C": {"r²SCAN": 1.3, "PBEsol": -1.8, "RPBE": 1.3, "spread": 3.1}, "400 °C": {"r²SCAN": 6.7, "PBEsol": 5.0, "RPBE": 6.7, "spread": 1.7}}, "in_r²SCAN": {"start's_distance_from_the_void_Å": 1.9, "at_the_start": {"neighbours": {"Pd": {"count": 12, "shortest_Å": 2.68, "mean_Å": 2.92}, "Si": {"count": 2, "shortest_Å": 3.06, "mean_Å": 3.08}}, "charge_e": 1.84, "volume_Å³": 12.5, "moment_μB": 0.0, "atoms_near": "Pd 1.69 -1.04 -1.81; Pd -0.16 1.32 -2.35; Pd -2.16 0.19 1.63; Pd 2.22 1.41 -0.76; Pd -2.45 -0.92 -0.83; Pd 0.21 -1.56 2.31; Pd 0.05 2.81 0.18; Pd 1.75 1.15 1.97; Pd -0.44 -2.67 -1.00; Pd -2.27 1.80 -0.68; Si -1.74 -2.30 1.04; Si -0.46 1.67 2.55; Si 2.50 -1.12 2.00; Pd -0.84 -1.13 -3.25; Pd 2.06 -2.85 0.51"}, "host_atoms_displaced_over_1_Å_at_the_start": {"Pd": 4}, "rise_in_the_cell's_pressure_on_insertion_GPa": 2.34, "estimated_change_at_a_relaxed_volume_eV": {"solution_energy": -0.15, "barrier": -0.11}, "at_the_top": {"neighbours": {"Pd": {"count": 11, "shortest_Å": 2.58, "mean_Å": 2.81}, "Si": {"count": 2, "shortest_Å": 3.06, "mean_Å": 3.13}}, "charge_e": 1.81, "volume_Å³": 12.2, "moment_μB": 0.0, "atoms_near": "Pd 0.99 0.25 -2.37; Pd 0.69 -2.22 1.15; Pd 1.26 2.34 -0.30; Pd -1.33 2.15 -0.97; Pd -1.71 -0.40 -2.18; Pd -1.41 -0.53 2.39; Pd -1.81 -2.18 0.12; Pd 0.44 1.71 2.24; Pd 2.66 0.07 1.10; Pd 0.19 -2.44 -1.78; Si 0.95 -0.49 2.87; Pd -3.08 0.21 0.16; Si -1.99 1.88 1.64"}, "moving_most_across_the_top": "Si, 4.2 Å from the guest", "at_the_end": {"neighbours": {"Pd": {"count": 13, "shortest_Å": 2.47, "mean_Å": 2.93}}, "charge_e": 1.81, "volume_Å³": 12.6, "moment_μB": 0.0}, "jump_Å": 2.72, "neighbours_left_behind": 6, "other_atoms_that_moved_over_1_Å": ["Pd 2.2", "Pd 2.0", "Si 2.0", "Si 1.9", "Si 1.8", "Pd 1.8", "Si 1.8", "Pd 1.8", "Pd 1.8", "Si 1.7", "Si 1.6", "Pd 1.6", "Pd 1.5", "Pd 1.5", "Pd 1.5", "Pd 1.4", "Pd 1.4", "Pd 1.4", "Pd 1.4", "Pd 1.3", "Pd 1.3", "Pd 1.3", "Pd 1.3", "Pd 1.2", "Si 1.2", "Pd 1.2", "Pd 1.2", "Pd 1.2", "Pd 1.1", "Pd 1.1", "Pd 1.1", "Pd 1.1", "Pd 1.1", "Pd 1.1", "Pd 1.1", "Pd 1.1", "Pd 1.1", "Pd 1.0", "Pd 1.0", "Pd 1.0", "Pd 1.0", "Pd 1.0", "Pd 1.0", "Pd 1.0", "Si 1.0"], "band": [[0.0, 0.0], [0.1, 0.49], [0.6, 1.09], [1.5, 1.12], [1.6, 1.06], [1.8], [2.2, 1.17], [2.7, 0.87], [2.8, 0.58], [2.8, 0.46], [2.7, 0.31]], "other_bands'_tops_eV": ["1.26", "1.68 (unfinished)", "1.96 (unfinished)"], "moved_with_spin": false, "rise_in_the_cell's_pressure_from_start_to_top_GPa": 0.74}}, {"cell": 3, "took_the_site_of_a_host_atom": "Pd", "solution_energy_eV": {"r²SCAN": -1.89, "PBEsol": -2.0, "RPBE": -1.79}, "barrier_eV": {"r²SCAN": 1.03, "PBEsol": 0.91, "RPBE": 0.98}, "top_over_the_element_eV": {"r²SCAN": -0.86, "PBEsol": -1.09, "RPBE": -0.81}, "end_over_start_eV": {"r²SCAN": 0.86, "PBEsol": 0.75, "RPBE": 0.79}, "log10_of_the_hop's_rate_per_s": {"100 °C": {"r²SCAN": -1.0, "PBEsol": 0.6, "RPBE": -0.3, "spread": 1.6}, "400 °C": {"r²SCAN": 5.5, "PBEsol": 6.3, "RPBE": 5.8, "spread": 0.8}}, "in_r²SCAN": {"start's_distance_from_the_void_Å": 1.5, "at_the_start": {"neighbours": {"Pd": {"count": 10, "shortest_Å": 2.58, "mean_Å": 2.86}, "Si": {"count": 3, "shortest_Å": 2.99, "mean_Å": 3.12}}, "charge_e": 1.84, "volume_Å³": 12.6, "moment_μB": 0.0}, "host_atoms_displaced_over_1_Å_at_the_start": {"Pd": 2, "Si": 2}, "rise_in_the_cell's_pressure_on_insertion_GPa": 2.44, "estimated_change_at_a_relaxed_volume_eV": {"solution_energy": -0.18, "barrier": -0.02}, "at_the_top": {"neighbours": {"Pd": {"count": 12, "shortest_Å": 2.52, "mean_Å": 3.01}}, "charge_e": 1.84, "volume_Å³": 13.5, "moment_μB": 0.0}, "moving_most_across_the_top": "the guest", "at_the_end": {"neighbours": {"Pd": {"count": 10, "shortest_Å": 2.56, "mean_Å": 2.85}, "Si": {"count": 1, "shortest_Å": 3.29, "mean_Å": 3.29}}, "charge_e": 1.82, "volume_Å³": 13.2, "moment_μB": 0.0}, "jump_Å": 2.16, "neighbours_left_behind": 7, "other_atoms_that_moved_over_1_Å": ["Si 2.5", "Pd 2.2", "Pd 2.1", "Si 1.8", "Pd 1.7", "Pd 1.7", "Pd 1.5", "Pd 1.0"], "band": [[0.0, 0.0], [0.1, 0.27], [0.3, 0.21], [0.6, 0.3], [0.7, 0.59], [0.9, 0.84], [1.1, 0.93], [1.1, 0.99], [1.6, 1.04], [1.9, 0.99], [2.2, 0.97]], "other_bands'_tops_eV": ["1.31", "1.15 (unfinished)", "1.25 (unfinished)", "1.72 (unfinished)"], "moved_with_spin": false, "rise_in_the_cell's_pressure_from_start_to_top_GPa": 0.11}}, {"cell": 3, "solution_energy_eV": {"r²SCAN": -1.55, "PBEsol": -1.76, "RPBE": -1.5}, "barrier_eV": {"r²SCAN": 0.94, "PBEsol": 1.24, "RPBE": 0.85}, "top_over_the_element_eV": {"r²SCAN": -0.61, "PBEsol": -0.52, "RPBE": -0.65}, "end_over_start_eV": {"r²SCAN": 0.61, "PBEsol": 0.85, "RPBE": 0.56}, "log10_of_the_hop's_rate_per_s": {"100 °C": {"r²SCAN": 0.2, "PBEsol": -3.9, "RPBE": 1.4, "spread": 5.3}, "400 °C": {"r²SCAN": 6.1, "PBEsol": 3.8, "RPBE": 6.8, "spread": 3.0}}, "in_r²SCAN": {"start's_distance_from_the_void_Å": 0.8, "at_the_start": {"neighbours": {"Pd": {"count": 11, "shortest_Å": 2.61, "mean_Å": 2.84}, "Si": {"count": 2, "shortest_Å": 3.05, "mean_Å": 3.06}}, "charge_e": 1.84, "volume_Å³": 12.3, "moment_μB": 0.0, "atoms_near": "Pd -0.16 1.69 1.98; Pd 0.00 -1.51 -2.13; Pd 1.97 -1.66 0.61; Pd -2.14 -0.51 1.66; Pd 1.81 2.07 0.11; Pd -2.44 1.33 -0.24; Pd -0.96 1.03 -2.49; Pd 2.35 -0.06 -1.71; Pd -1.54 -2.60 0.01; Si -2.74 -0.79 -1.08; Si 2.07 0.81 2.11; Pd 0.56 -0.94 2.93; Pd -0.44 3.04 -0.84; Si 1.19 2.06 -2.41; Si 0.02 -2.87 1.87"}, "host_atoms_displaced_over_1_Å_at_the_start": {"Pd": 9, "Si": 4}, "rise_in_the_cell's_pressure_on_insertion_GPa": 2.19, "estimated_change_at_a_relaxed_volume_eV": {"solution_energy": -0.14, "barrier": -0.19}, "at_the_top": {"neighbours": {"Pd": {"count": 11, "shortest_Å": 2.52, "mean_Å": 2.83}, "Si": {"count": 3, "shortest_Å": 3.14, "mean_Å": 3.15}}, "charge_e": 1.82, "volume_Å³": 12.1, "moment_μB": 0.0, "atoms_near": "Pd -0.92 0.16 -2.34; Pd 2.22 1.25 0.35; Pd -2.60 0.16 -0.01; Pd 0.71 0.27 2.50; Pd -1.37 -1.63 1.67; Pd 0.15 2.44 -1.39; Pd 1.30 -2.46 0.63; Pd -0.20 2.61 1.38; Pd 2.56 -0.94 -1.31; Pd 0.14 -2.42 -1.83; Si -2.30 -2.03 -0.69; Si 1.78 1.17 -2.32; Si 2.63 -0.83 1.57; Pd -2.13 1.06 2.53"}, "moving_most_across_the_top": "the guest", "at_the_end": {"neighbours": {"Pd": {"count": 12, "shortest_Å": 2.5, "mean_Å": 2.88}, "Si": {"count": 1, "shortest_Å": 3.21, "mean_Å": 3.21}}, "charge_e": 1.82, "volume_Å³": 12.4, "moment_μB": 0.0}, "jump_Å": 2.56, "neighbours_left_behind": 7, "other_atoms_that_moved_over_1_Å": ["Pd 1.7", "Pd 1.5", "Si 1.3", "Si 1.1"], "band": [[0.0, 0.0], [0.3, 0.23], [0.7, 0.66], [1.1, 0.87], [1.8, 0.6], [1.8, 0.28], [1.8, 0.05], [1.8, 0.19], [1.9, 0.51], [2.3, 0.61], [2.6, 0.48]], "band's_warnings": ["neb_end_point"], "other_bands'_tops_eV": ["0.91", "0.91", "1.08", "1.29 (unfinished)"], "moved_with_spin": false, "rise_in_the_cell's_pressure_from_start_to_top_GPa": 1.2}}], "run_times": ["a search for paths on the learned potential PET-MAD-S 1.6 (101 atoms): 3,320 s on 16 vCPUs (AMD EPYC).", "r²SCAN relaxations and elastic bands in our DFT code, for a guest in a void, 15 runs (101 atoms): 34 to 138 s each on one H100.", "searches for saddles and their ends with a learned potential, and not DFT, 7 runs (101 atoms): 22 to 148 s each on one shared H100.", "searches for lower electronic states, and single points in r²SCAN, PBEsol and RPBE, in our DFT code, 7 runs (100 to 101 atoms): 33 to 102 s each on one H100.", "a search for paths on the learned potential PET-MAD-S 1.6, 2 runs (101 atoms): 1,538 to 2,691 s each on 4 vCPUs (AMD EPYC, Intel Xeon).", "r²SCAN relaxation of an element's crystal in our DFT code (2 atoms): 12 s on 8 vCPUs (AMD EPYC).", "PBEsol relaxation of an element's crystal in our DFT code (2 atoms): 8 s on 8 vCPUs (AMD EPYC).", "RPBE relaxation of an element's crystal in our DFT code (2 atoms): 9 s on 8 vCPUs (AMD EPYC).", "searches for lower electronic states, and single points in r²SCAN, PBEsol and RPBE, in our DFT code, 2 runs (100 atoms): 31 to 34 s each on one H200."]}